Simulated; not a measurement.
{"title": "SiCl₃* + H* → SiCl₂* + HCl(g), at two bonded surface atoms (Ge–SiCl₃ and Ge–H) on otherwise H-covered Ge(110)", "sort": "elimination from an adsorbed fragment", "process": "epitaxy on Ge from the vapour, or its doping, pretreatment or contamination", "equation": "SiCl₃* + H* → SiCl₂* + HCl(g)", "surface": "H-covered Ge(110): unreconstructed. Each dangling bond bears H, except at the reacting site. The site is two bonded surface atoms (Ge and Ge), of which the first bears SiCl₃ and the second H. In the equation, * marks a group on the surface.", "series": [{"series": "elimination from an adsorbed fragment, as the reaction changes (crystal: Ge; face: (110); cover of the other sites: H; site: two bonded surface atoms)", "what_changes": "the reaction", "here": "SiCl₃* + H* → SiCl₂* + HCl(g), at two bonded surface atoms (Ge–SiCl₃ and Ge–H)"}, {"series": "elimination from an adsorbed fragment, as the crystal changes (reaction: SiCl₃* + H* → SiCl₂* + HCl(g); face: (110); cover of the other sites: H; site: two bonded surface atoms)", "what_changes": "the crystal", "here": "Ge, at two bonded surface atoms (Ge–SiCl₃ and Ge–H)"}, {"series": "elimination from an adsorbed fragment, as the face changes (reaction: SiCl₃* + H* → SiCl₂* + HCl(g); crystal: Ge; cover of the other sites: H)", "what_changes": "the face", "here": "(110), at two bonded surface atoms (Ge–SiCl₃ and Ge–H)"}], "method": {"slab": "The slab has 5 atomic layers, and was built at the bulk's r²SCAN+rVV10 lattice constants. Its lowest layer is held, as is the underside's ending of H. The top's reconstruction and cover were chosen, and weren't tested against others. For this record DFT relaxed all but the 24 held atoms of the slab's 87 (Ge₆₀SiH₂₃Cl₃), in a periodic cell of 12.00 by 11.31 Å at 90° (1.36 nm²) that is 25 Å high.", "dft": "Plane-wave PAW DFT in our DFT code, with a cutoff of 510 eV (around which the plane waves fade out), a 2×2 mesh of k-points shifted from Γ by 0.5 and 0.5 of a step, Gaussian smearing of 0.02 eV and a dipole correction. Each gas is one molecule in a box, at the same cutoff. Structures were converged on r²SCAN+rVV10's own forces, to 0.03 eV/Å unless a doubt says otherwise, by our optimiser, in which a learned potential only chooses the next point. Each energy is then a single point with a search for lower electronic states, magnetic ones included. The values in HSE06-D3(BJ), rev-vdW-DF2 and RPBE are such single points on r²SCAN+rVV10's structures, and not those methods' own minima or saddles. RPBE has no dispersion term, so can put a state that dispersion binds, as it does a large adsorbed molecule, far too high.", "search": "Paths were searched with the potential PET-MAD (PET-MAD-S 1.6, learned from r²SCAN without spin), with D3(BJ) added. From 6 choices of reacting atoms it relaxed 123 poses with the bonds half made, tried to climb from 14 of them to saddles, and drove the bonds from 10 other starts, and found 18 paths, repeats included. The choices were of these sorts: the group's Cl leaves with the other site's H; the group's Cl leaves with the other site's H, and its Si atom bonds to that site. 2 of the lowest paths were then tried in DFT. The record gives one that runs downhill from the gas if there is one, and otherwise the lowest, preferring those without side reactions. Each saddle has a negative curvature in DFT, and was followed down on both sides. A lower path, or another reaction altogether, may exist.", "zero_point_terms": "They are harmonic, from the vibrations of 12 atoms at and around the reacting bonds, with all the others held. Each is for r²SCAN+rVV10's own states, and needn't suit a method whose value is between others."}, "known_errors": ["This sort of step hasn't been checked against measurements. Where 17 of our saddles' energies from the gas were set against experiments, mostly for small molecules on silicon and metals, r²SCAN+rVV10 was off by 0.38 eV on average (70% of their mean size), and too low in 16. On the same structures the error was 0.30 eV (55%) in rev-vdW-DF2, 0.28 eV (51%) in RPBE.", "In 94 random steps of this kind, a second search with two to four times the tries found a path more than 0.1 eV lower, or one with no barrier, in 6, where barriers averaged 1.0 eV. Six slower ones hadn't ended, and neither search can find a mechanism that wasn't among its routes.", "On our structures, mostly of non-metals, VASP's single points repeated 133 of r²SCAN+rVV10's barriers to 0.008 eV on average (1% of their mean size), and 159 reaction energies to 0.012 eV (1%). A finer k-mesh moved such values by under 0.01 eV on average (under 1%), and by 0.17 eV at most.", "Energies are electronic ones, extrapolated to no smearing, with no zero-point, thermal or entropy terms and no spin–orbit coupling. They hold for this slab and coverage, and the slab's size wasn't varied for this case."], "doubts": ["Some of these results are doubtful; see the notes after them."], "reacting_bonds": {"site_and_mechanism": "the group's Cl leaves with the other site's H", "bonds_to_form": ["Cl86–H83"], "bonds_to_break": ["Si84–Cl86", "Ge4–H83"]}, "outcome": "One saddle was found on the path.", "values": [{"quantity": "barrier", "definition": "The energy of the saddle less that of the surface before the step.", "eV": {"r²SCAN+rVV10": 2.46, "HSE06-D3(BJ)": 2.54, "rev-vdW-DF2": 2.06, "RPBE": 2.17}, "agreement": "The slab's 3 methods with dispersion span 0.48 eV, or 20% of r²SCAN+rVV10's value.", "zero_point_term_to_add_eV": {"r²SCAN+rVV10": -0.14}}, {"quantity": "reverse barrier, with further reactions", "definition": "The energy of the saddle less that of the path's end. It isn't that of the equation as written, since other bonds have changed too (in the path's end, H81–Si84 formed, and Ge11–H81 parted).", "eV": {"r²SCAN+rVV10": 0.33, "HSE06-D3(BJ)": 0.47, "rev-vdW-DF2": 0.39, "RPBE": 0.54}, "agreement": "The slab's 3 methods with dispersion span 0.14 eV, or 42% of r²SCAN+rVV10's value.", "zero_point_term_to_add_eV": {"r²SCAN+rVV10": -0.11}}, {"quantity": "largest rise", "definition": "Each method's own largest rise from one state to a later one, between the reactants and the products, among the states that it calculated. In r²SCAN+rVV10 it's from the surface before the step to the saddle.", "eV": {"r²SCAN+rVV10": 2.46, "HSE06-D3(BJ)": 2.54, "rev-vdW-DF2": 2.14, "RPBE": 2.17}, "agreement": "The slab's 3 methods with dispersion span 0.40 eV, or 16% of r²SCAN+rVV10's value.", "zero_point_term_to_add_eV": {"r²SCAN+rVV10": -0.14}}, {"quantity": "reaction energy, with further reactions", "definition": "The energy of the products apart less that of the surface before the step. It's negative where the step releases energy. The surface after was relaxed from this path's end, and may not be in its lowest form. It isn't that of the equation as written, since other bonds have changed too (in the surface after the step, H81–Si84 formed, and Ge11–H81 parted).", "eV": {"r²SCAN+rVV10": 2.38, "HSE06-D3(BJ)": 2.38, "rev-vdW-DF2": 2.14, "RPBE": 1.77}, "agreement": "The slab's 3 methods with dispersion agree on the sign, and span 0.24 eV, or 10% of r²SCAN+rVV10's value. RPBE, without dispersion, has the same sign as r²SCAN+rVV10.", "zero_point_term_to_add_eV": {"r²SCAN+rVV10": -0.05}}, {"quantity": "reaction energy to the lowest product found", "definition": "The same equation's energy, to the lowest product of a separate search over sites and conformers, which a learned potential proposed and DFT relaxed. No path to that product was calculated. This case's series take this value. Its route or site, before it relaxed: the group's Cl leaves with the other site's H, and its Si atom bonds to that site. In it Ge4 is bonded to Si84, Ge7, Ge16 and Ge8; Si84 is bonded to Cl85, Cl86, Ge4 and Ge8.", "eV": {"r²SCAN+rVV10": 2.37, "HSE06-D3(BJ)": 2.39, "rev-vdW-DF2": 2.19, "RPBE": 1.79}, "agreement": "The slab's 3 methods with dispersion agree on the sign, and span 0.20 eV, or 8% of r²SCAN+rVV10's value. RPBE, without dispersion, has the same sign as r²SCAN+rVV10."}, {"quantity": "reaction energy before anything leaves, with further reactions", "definition": "The energy of the path's end less that of the surface before the step. It isn't that of the equation as written, since other bonds have changed too (in the path's end, H81–Si84 formed, and Ge11–H81 parted).", "eV": {"r²SCAN+rVV10": 2.13, "HSE06-D3(BJ)": 2.07, "rev-vdW-DF2": 1.67, "RPBE": 1.63}, "agreement": "The slab's 3 methods with dispersion agree on the sign, and span 0.46 eV, or 22% of r²SCAN+rVV10's value. RPBE, without dispersion, has the same sign as r²SCAN+rVV10.", "zero_point_term_to_add_eV": {"r²SCAN+rVV10": -0.03}}, {"quantity": "desorption energy of what leaves, with further reactions", "definition": "The energy of the products apart less that of the path's end. It includes the surface's relaxation afterwards, and no barrier to it was searched for. It isn't that of the equation as written, since other bonds have changed too (in the surface after the step, H81–Si84 formed, and Ge11–H81 parted; in the path's end, H81–Si84 formed, and Ge11–H81 parted).", "eV": {"r²SCAN+rVV10": 0.25, "HSE06-D3(BJ)": 0.3, "rev-vdW-DF2": 0.47, "RPBE": 0.13}, "agreement": "The slab's 3 methods with dispersion agree on the sign, and span 0.22 eV, or 88% of r²SCAN+rVV10's value. RPBE, without dispersion, has the same sign as r²SCAN+rVV10.", "zero_point_term_to_add_eV": {"r²SCAN+rVV10": -0.02}}], "rate_constants": {"about": "log₁₀ of rates in s⁻¹ over one saddle at one site, by harmonic transition-state theory. Each takes its method's energies, and r²SCAN+rVV10's quantum vibrations of the atoms that the zero-point terms cover, with those under 50 cm⁻¹ raised to that. The spread is that of the methods with dispersion. It isn't the whole error, since tunnelling, other paths, anharmonic motion and the other atoms' entropy are left out. None is given where a barrier is too low for the theory, or from a molecule that the method binds by under 3kT. They haven't been checked against measurements, and aren't rates of growth or etching.", "tables": [{"of": "From the surface before the step over the saddle.", "rates": [{"celsius": 300, "log10_per_second": {"r²SCAN+rVV10": -7.4, "HSE06-D3(BJ)": -8.1, "rev-vdW-DF2": -3.9, "RPBE": -4.9}, "spread_in_decades": 4.2}, {"celsius": 400, "log10_per_second": {"r²SCAN+rVV10": -4.3, "HSE06-D3(BJ)": -4.9, "rev-vdW-DF2": -1.3, "RPBE": -2.2}, "spread_in_decades": 3.6}, {"celsius": 500, "log10_per_second": {"r²SCAN+rVV10": -2.0, "HSE06-D3(BJ)": -2.5, "rev-vdW-DF2": 0.6, "RPBE": -0.1}, "spread_in_decades": 3.1}]}]}, "states": {"about": "All of these are r²SCAN+rVV10's, unless a key names another method. An atom's number is its place in the cell, and a bonded neighbour is any atom within about 1.3 times the sum of the covalent radii, which at a saddle can be a mere contact. Energies count from the surface before the step, with any arriving gas far away. An imaginary wavenumber is from DFT's curvature along a direction that the optimiser's model gave, so its size is a lower limit. Stiff vibrations are the harmonic ones above 1300 cm⁻¹, of the atoms around the reacting bonds alone. Bader's charges are left out where their basins were doubtful, and on a slab with covalent bonds between like atoms, where their signs can mislead. Löwdin's are on another scale, and are too positive by the electrons that their orbitals miss, as their mean shows. Atoms' moments are Hirshfeld's. A slab's gap and edges are those of the whole thin slab at its k-points, surface states and underside included, so they aren't the material's own. Those points omit Γ, so they can overstate even the slab's gap, and serve only to compare states. Where a molecule has no bound empty level, its LUMO is a state of its box. The dipole is the whole cell's, and is positive where its positive end is on top.", "in_order": [{"state": "the surface before the step", "is": "a minimum", "energy_eV": 0.0, "lengths_Å": {"Cl86–H83": 3.14, "Si84–Cl86": 2.05, "Ge4–H83": 1.54}, "stiff_vibrations_per_cm": [2054, 2059, 2081], "bonded_neighbours_Å": {"Ge4": "H83 1.54, Ge16 2.43, Ge7 2.44, Ge8 2.45", "H83": "Ge4 1.54", "Si84": "Cl85 2.05, Cl86 2.05, Cl87 2.05, Ge8 2.42", "Cl86": "Si84 2.05"}, "loewdin_charges_e": {"Ge4": 0.1, "H83": -0.02, "Si84": 0.92, "Cl86": -0.21, "mean of all atoms": 0.03}, "gap_eV": {"r²SCAN+rVV10": 2.1, "HSE06-D3(BJ)": 2.46}, "band_edges_from_the_vacuum_eV": {"r²SCAN+rVV10": {"highest_filled": -5.27, "lowest_empty": -3.17}, "HSE06-D3(BJ)": {"highest_filled": -5.46, "lowest_empty": -3.0}}, "dipole_e_Å": -0.22}, {"state": "the path's start", "is": "a minimum", "energy_eV": 0.0, "lengths_Å": {"Cl86–H83": 3.15, "Si84–Cl86": 2.05, "Ge4–H83": 1.54}}, {"state": "the saddle", "is": "a saddle", "energy_eV": 2.46, "lengths_Å": {"Cl86–H83": 1.47, "Si84–Cl86": 2.79, "Ge4–H83": 1.91}, "angles_deg": {"Si84–Cl86–H83": 100, "Ge4–H83–Cl86": 154}, "imaginary_wavenumber_per_cm": 281, "stiff_vibrations_per_cm": [2028], "bonded_neighbours_Å": {"Ge4": "H83 1.91, Ge7 2.46, Ge8 2.51, Ge16 2.51", "H83": "Cl86 1.47, Ge4 1.91", "Si84": "H81 1.89, Cl87 2.04, Cl85 2.04, Ge8 2.45", "Cl86": "H83 1.47"}, "loewdin_charges_e": {"Ge4": -0.1, "H83": 0.16, "Si84": 0.81, "Cl86": -0.23, "mean of all atoms": 0.03}, "gap_eV": {"r²SCAN+rVV10": 1.09, "HSE06-D3(BJ)": 1.44}, "dipole_e_Å": -0.29, "other_bonds_since_the_reactants": "H81–Si84 formed"}, {"state": "the path's end", "is": "a minimum", "energy_eV": 2.13, "lengths_Å": {"Cl86–H83": 1.33, "Si84–Cl86": 4.38, "Ge4–H83": 2.28}, "stiff_vibrations_per_cm": [2037, 2102, 2271], "bonded_neighbours_Å": {"Ge4": "Ge7 2.47, Ge16 2.48, Ge8 2.49", "H83": "Cl86 1.33", "Si84": "H81 1.49, Cl85 2.05, Cl87 2.05, Ge8 2.39", "Cl86": "H83 1.33"}, "loewdin_charges_e": {"Ge4": -0.14, "H83": 0.21, "Si84": 0.8, "Cl86": -0.24, "mean of all atoms": 0.03}, "gap_eV": {"r²SCAN+rVV10": 0.63, "HSE06-D3(BJ)": 0.91}, "dipole_e_Å": -0.57, "other_bonds_since_the_reactants": "H81–Si84 formed, and Ge11–H81 parted"}, {"state": "the surface after the step", "is": "a minimum", "stiff_vibrations_per_cm": [2063, 2200], "bonded_neighbours_Å": {"Ge4": "Ge7 2.44, Ge8 2.44, Ge16 2.44", "Si84": "H81 1.48, Cl85 2.06, Cl87 2.06, Ge8 2.39"}, "loewdin_charges_e": {"Ge4": 0.02, "Si84": 0.81, "mean of all atoms": 0.03}, "moments_muB": {"cell": 0.0, "Ge4": 0.52, "Ge11": -0.5}, "gap_eV": {"r²SCAN+rVV10": 0.82, "HSE06-D3(BJ)": 1.14}, "band_edges_from_the_vacuum_eV": {"r²SCAN+rVV10": {"highest_filled": -5.16, "lowest_empty": -4.34}, "HSE06-D3(BJ)": {"highest_filled": -5.32, "lowest_empty": -4.18}}, "dipole_e_Å": -0.25, "other_bonds_since_the_reactants": "H81–Si84 formed, and Ge11–H81 parted"}, {"state": "the leaving gas", "is": "a molecule of HCl", "lengths_Å": {"Cl86–H83": 1.28}, "stiff_vibrations_per_cm": [2971], "bonded_neighbours_Å": {"H83": "Cl86 1.28", "Cl86": "H83 1.28"}, "loewdin_charges_e": {"H83": 0.28, "Cl86": -0.19, "mean of all atoms": 0.05}, "homo_lumo_gap_eV": {"r²SCAN+rVV10": 7.77, "HSE06-D3(BJ)": 8.29}}]}, "structures": {"about": "Positions in Å of the reacting groups and the atoms that hold them, with the vacuum along +z. The slab is periodic in its plane, so two bonded atoms may be printed a cell apart. The minima and saddles are r²SCAN+rVV10's.", "the path's start": "Ge4 1.99 4.22 15.18; Ge7 0.00 5.63 15.19; Ge8 4.00 5.61 15.29; Ge16 2.01 2.82 13.20; H81 6.15 9.02 16.41; H83 1.97 3.29 16.40; Si84 3.99 6.36 17.59; Cl85 4.02 8.35 18.07; Cl86 2.32 5.60 18.51; Cl87 5.61 5.54 18.55", "the saddle": "Ge4 2.07 4.19 15.54; Ge7 0.10 5.63 15.21; Ge8 4.02 5.73 15.16; Ge16 2.02 2.91 13.37; H81 5.52 8.49 16.22; H83 2.69 4.33 17.34; Si84 4.62 7.09 17.11; Cl85 3.53 8.41 18.23; Cl86 3.33 5.01 18.47; Cl87 6.25 6.60 18.24", "the path's end": "Ge4 1.98 4.02 15.58; Ge7 0.10 5.59 15.23; Ge8 3.91 5.56 15.24; Ge16 1.98 2.93 13.35; H81 4.54 8.35 16.83; H83 2.80 3.17 17.53; Si84 4.20 6.94 17.17; Cl85 2.50 6.97 18.31; Cl86 3.51 2.86 18.61; Cl87 5.73 6.26 18.36"}, "notes_on_the_results": {"doubts": ["A further relaxation, which began with an unpaired electron on each lone dangling bond, lowered the surface after the step by 0.05 eV in r²SCAN+rVV10, and the values use that form. The way to it wasn't calculated, and any other state with two such bonds may be too high by about as much.", "By the path's end, H81–Si84 formed, and Ge11–H81 parted too. The equation doesn't show that, and the energies include it."]}, "run_times": ["relaxations with the learned potential PET-MAD and D3(BJ) (87 atoms): 21 s on 8 vCPUs (AMD EPYC).", "search for the step's paths with the learned potential PET-MAD and D3(BJ) (87 atoms): 1,510 s on 16 vCPUs (AMD EPYC).", "r²SCAN+rVV10 relaxation in our DFT code, with the learned potential PET-MAD choosing the steps, 7 runs (85 to 89 atoms): 88 to 379 s each on 16 vCPUs (AMD EPYC, Intel Xeon).", "r²SCAN+rVV10 single point in our DFT code, with a search for lower electronic states, 9 runs (85 to 87 atoms): 125 to 1,254 s each on 16 vCPUs (AMD EPYC, AMD EPYC 9755, Intel Xeon).", "r²SCAN+rVV10 search for saddles and their ends in our DFT code, with the learned potential PET-MAD choosing the steps (87 atoms): 2,483 s on 16 vCPUs (AMD EPYC).", "r²SCAN+rVV10 relaxation of a molecule in our DFT code, with the learned potential PET-MAD choosing the steps (2 atoms): 17 s on 8 vCPUs (Intel Xeon).", "r²SCAN+rVV10 single point of a molecule in our DFT code, with a search for lower electronic states (2 atoms): 27 s on 8 vCPUs (AMD EPYC 9755).", "rev-vdW-DF2 single point of a molecule in our DFT code, with a search for lower electronic states (2 atoms): 16 s on 8 vCPUs (AMD EPYC 9755).", "RPBE single point of a molecule in our DFT code, with a search for lower electronic states (2 atoms): 6 s on 8 vCPUs (AMD EPYC 9755).", "HSE06-D3(BJ) single point of a molecule in our DFT code, with a search for lower electronic states (2 atoms): 15 s on 8 vCPUs (AMD EPYC 9755).", "rev-vdW-DF2 single point in our DFT code, with a search for lower electronic states, 2 runs (85 to 87 atoms): 84 to 151 s each on 16 vCPUs (AMD EPYC, AMD EPYC 9755).", "RPBE single point in our DFT code, with a search for lower electronic states, 2 runs (85 to 87 atoms): 58 to 106 s each on 16 vCPUs (AMD EPYC, Intel Xeon 6975P-C).", "HSE06-D3(BJ) single point in our DFT code, with a search for lower electronic states, 2 runs (85 to 87 atoms): 22 to 24 s each on one H100.", "rev-vdW-DF2 single points on 3 structures in our DFT code, with a search for lower electronic states (87 atoms): 1,442 s on 16 vCPUs (Intel Xeon).", "RPBE single points on 3 structures in our DFT code, with a search for lower electronic states (87 atoms): 777 s on 16 vCPUs (Intel Xeon).", "HSE06-D3(BJ) single points on 3 structures in our DFT code, with a search for lower electronic states (87 atoms): 68 s on one H100.", "r²SCAN+rVV10 force constants by finite differences in our DFT code, 4 runs (85 to 87 atoms): 878 to 2,308 s each on 16 vCPUs (AMD EPYC).", "r²SCAN+rVV10 force constants by finite differences in our DFT code (2 atoms): 49 s on 8 vCPUs (AMD EPYC 9755).", "search for the lowest product with the learned potential PET-MAD and D3(BJ) (87 atoms): 215 s on 16 vCPUs (AMD EPYC).", "ωB97M-V single point in our DFT code, with a search for lower electronic states (85 atoms): 61 s on one H100."]}